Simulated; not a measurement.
{"formula": "InB5O8(OH)2", "space_group": "C2", "property": "elastic stiffness", "method": {"name": "r²SCAN, from the stresses under strains of about 1% with the atoms relaxed, at 0 K", "program": "dft", "known_error": "In our tests of r²SCAN on semiconductors and insulators without moments, the bulk modulus was typically 6% from the measured one (167 crystals), and the shear modulus 4%, mostly too high (57)."}, "notes": ["The constants are the independent ones, in Voigt's notation, with x along a and y in the plane of a and b.", "The first three moduli are a polycrystal's, as Hill's means of Reuss's and Voigt's bounds, and they give the sound speeds and the Debye temperature. The hydrostatic bulk modulus is a single crystal's, in the limit of zero pressure. The minimum conductivity is Cahill's estimate of what vibrations alone would carry in the same solid fully disordered, at high temperature, and isn't the crystal's.", "An elastically stable crystal can still have unstable vibrations.", "The remaining notes are on the crystal's structure and ground state.", "The gap in r²SCAN is typically 20 to 30% too narrow, by our tests."], "structure": {"cell": {"a": 4.377, "b": 7.856, "c": 8.594, "beta": 104}, "sites": [["In", "2a", 0, 0.0009, 0], ["H", "4c", 0.2197, 0.4819, 0.4248], ["B", "2b", 0, 0.7451, 0.5], ["B", "4c", 0.0966, 0.6725, 0.2246], ["B", "4c", 0.1129, 0.343, 0.22], ["O", "4c", 0.1403, 0.646, 0.3953], ["O", "4c", 0.1831, 0.5116, 0.1558], ["O", "4c", 0.2289, 0.3207, 0.819], ["O", "4c", 0.2395, 0.7075, 0.8501], ["O", "4c", 0.2466, 0.8525, 0.6037]], "relaxed_in": "r²SCAN", "starting_structure": "a calculated one from the Materials Cloud three-dimensional crystals database, as copied in the data set Massive Atomic Diversity"}, "values": {"bulk_modulus_GPa": 197, "shear_modulus_GPa": 114, "young_modulus_GPa": 287, "poisson_ratio": 0.26, "elastically_stable": true, "elastic_constants_GPa": {"C11": 343, "C12": 123, "C13": 104, "C22": 415, "C23": 102, "C33": 365, "C44": 98.2, "C55": 108, "C66": 105, "C15": -7.6, "C25": -19.0, "C35": -8.3, "C46": -6.3}, "density_g_per_cm3": 3.83, "hydrostatic_bulk_modulus_GPa": 195, "bulk_modulus_bounds_GPa": [195, 198], "shear_modulus_bounds_GPa": [113, 115], "universal_anisotropy_index": 0.13, "bulk_over_shear_modulus": 1.72, "young_moduli_along_x_y_z_GPa": [291, 356, 322], "linear_compressibilities_along_x_y_z_per_TPa": [1.86, 1.44, 1.82], "longitudinal_sound_speed_km_per_s": 9.54, "transverse_sound_speed_km_per_s": 5.46, "mean_sound_speed_km_per_s": 6.06, "debye_temperature_K": 904, "minimum_lattice_thermal_conductivity_W_per_m_K": 2.9}, "ground_state": {"method": "r²SCAN", "program": "dft", "energy_above_hull_meV_per_atom": 0, "magnetic_order": "none"}, "run_times": {"this_property": ["r²SCAN relaxation in a fixed cell for the elastic constants, 9 runs (18 atoms, 144 k-points): from 15 s (5 steps) to 26 s (6 steps) on 16 vCPUs (AMD EPYC), summing to 2.9 min."]}}